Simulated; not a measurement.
{"material": "amorphous Al₀.₉Si₀.₁O₁.₅₅ on monolayer WS₂", "family": "amorphous insulators on monolayer channels", "design": {"channel": "WS2", "host": "Al", "guest": "Si", "share": 0.1, "nitrogen": 0}, "what": "one periodic stack of amorphous Al₀.₉Si₀.₁O₁.₅₅ and monolayer WS₂, with two interfaces", "formula": "Al48W12H8O86S24Si5", "method": "A stack is periodic, with one perfect trigonal prismatic sheet of 12 formula units between the two faces of a film of the insulator. The film was melted and quenched alone by the learned potential PET-MAD, with every mass set to 25 u, and four hydrogens on each face, which extra anions balance (two H₂O in an oxide). Restraints kept it within 21 Å, the anions apart, and each hydrogen on an anion near its face. That potential, with D3's dispersion, laid the sheet on the film and set the stack's height. Then r²SCAN+rVV10 relaxed its atoms for up to about eight steps at Γ, and r²SCAN at one other k-point lined up the sheet and the film's middle by the potentials at their atoms. The insulator's edges are medians over 6 cells of the glass alone, which PET-MAD quenched and r²SCAN relaxed. They are from PBE0 with 1/ε∞ of exact exchange, in one snapshot of PET-MAD's zero-point and 300 K vibrations. The sheet is cut from the 2H crystal, as r²SCAN+rVV10 relaxes that. Its edges are the free sheet's in HSE06, each moved as spin–orbit coupling moves r²SCAN's. The code is our DFT code, but for the crystal, the spin–orbit shifts and the glass's ε∞, which are VASP's.", "check_against_measurements": {"summary": "This method failed its check, against 20 barriers for holes by photoemission on MoS₂ and WS₂ of one or more layers. A change of insulator was 1.31 eV off (root mean square), where 0.5 was allowed and predicting no change gives 1.28. The values were 1.0 eV off, and the worst, one each of TiO₂ and ZnO, 2.5 eV. Three changes of channel on silica were 0.95 eV off, against 0.57. Six conduction edges by internal photoemission were from 0.4 eV too low to 1.4 eV too high. These figures are from before hydrogen was tethered to the anions in the melt. The channel's gap, which the barrier for electrons subtracts, is unchecked, as are the density, the permittivity and the bonds.", "properties": {}}, "caveats": ["The barriers rest on the dipoles of the film's faces, which the potential and the assumed amount of hydrogen set, and the standard errors leave that out. The potential feels no long-range field, and nothing keeps a film unpolarised. So a stack's barriers are for the film's middle, between faces whose own can differ by 2 eV. An insulator that is grown on a sheet may meet it quite differently, and its screening of the sheet's gap isn't included.", "A stack has a gap if r²SCAN gives it over 0.3 eV at its one k-point. The others are averaged in, and the mean is unsound if they are the majority.", "By our own rule, a cell is partly crystallised if its cations' strongest Bragg peak is over half a perfect crystal's. Glassy ones have 0.15 to 0.4 of it, and some lie between.", "The hybrid's gaps of these glasses can miss those of real films by about 2 eV either way. Silica's is 9.9 eV against a measured 8.9 (Afanas'ev and Stesmans, 2000).", "The quick quench leaves defects in some films, such as molecules of water, or silicon with under four anions."], "against_photoemission": "This very pair wasn't compared. In the check's Al₂O₃ on monolayer WS₂, the barrier for holes is 0.32 eV above one group's measured value. This design may miss by another amount.", "this_stack": {"electron_barrier_ev": 2.33, "hole_barrier_ev": 3.079, "r2scan_gap_at_one_k_point_ev": 2.006}, "mean_of_all_stacks": {"electron_barrier_ev": 1.955, "hole_barrier_ev": 3.457, "percent_with_a_gap": 93.75}, "partly_crystallised": false, "strongest_bragg_peak_of_the_cations": 0.256, "closest_pair_across_without_hydrogen": {"atoms": "S–O", "angstrom": 3.06}, "hydrogens_on_no_anion": 0, "oxygens_with_two_or_more_hydrogens": 1, "silicons_with_under_four_anions": 0, "quench_ps": 13.8, "structure_from_learned_potential": {"lattice_angstrom": [[10.97, 0.0, 0.0], [-5.485, 9.5, 0.0], [0.0, 0.0, 25.722]], "sites_fractional": [["W", 0.1596, 0.6606, 0.0424], ["S", 0.8253, 0.3264, 0.9819], ["S", 0.8261, 0.3279, 0.1035], ["W", 0.3265, 0.9943, 0.0422], ["S", 0.9932, 0.6601, 0.9813], ["S", 0.993, 0.6611, 0.103], ["W", 0.1597, 0.1616, 0.0422], ["S", 0.826, 0.8275, 0.9818], ["S", 0.827, 0.8272, 0.1033], ["W", 0.3262, 0.4939, 0.0426], ["S", 0.9919, 0.1603, 0.982], ["S", 0.9938, 0.1611, 0.1034], ["W", 0.4927, 0.8272, 0.0431], ["S", 0.1595, 0.4938, 0.9817], ["S", 0.1598, 0.4944, 0.1033], ["W", 0.4926, 0.3281, 0.0429], ["S", 0.16, 0.9946, 0.9814], ["S", 0.1584, 0.9935, 0.1015], ["W", 0.6597, 0.6604, 0.0428], ["S", 0.3266, 0.3278, 0.9816], ["S", 0.3253, 0.327, 0.1034], ["W", 0.8267, 0.9939, 0.0431], ["S", 0.4932, 0.6616, 0.9822], ["S", 0.4929, 0.6606, 0.1035], ["W", 0.6595, 0.1613, 0.043], ["S", 0.3275, 0.8281, 0.9819], ["S", 0.3258, 0.8282, 0.1033], ["W", 0.8264, 0.4942, 0.0425], ["S", 0.4934, 0.1624, 0.9824], ["S", 0.4919, 0.1608, 0.1035], ["W", 0.9922, 0.8261, 0.0419], ["S", 0.6596, 0.4942, 0.9818], ["S", 0.66, 0.4944, 0.1035], ["W", 0.9928, 0.3276, 0.0427], ["S", 0.66, 0.9941, 0.9831], ["S", 0.6596, 0.9945, 0.1037], ["Al", 0.5562, 0.1584, 0.4086], ["Al", 0.8019, 0.9204, 0.7992], ["Al", 0.806, 0.598, 0.7016], ["O", 0.169, 0.935, 0.4572], ["O", 0.3044, 0.9195, 0.2863], ["Al", 0.0979, 0.7268, 0.7653], ["O", 0.4575, 0.0102, 0.454], ["O", 0.2461, 0.1935, 0.7976], ["O", 0.0, 0.4321, 0.6552], ["Al", 0.3256, 0.0912, 0.2678], ["Al", 0.2097, 0.8693, 0.5852], ["O", 0.0585, 0.5741, 0.5584], ["O", 0.9264, 0.1803, 0.4448], ["O", 0.2353, 0.0855, 0.2127], ["Al", 0.4609, 0.6855, 0.7937], ["Al", 0.9171, 0.3363, 0.4277], ["O", 0.5332, 0.14, 0.6409], ["O", 0.8927, 0.9437, 0.3962], ["O", 0.4651, 0.7679, 0.3282], ["O", 0.6411, 0.4543, 0.4427], ["O", 0.7518, 0.3645, 0.3031], ["O", 0.9037, 0.3659, 0.7566], ["O", 0.9413, 0.9312, 0.6345], ["O", 0.482, 0.2286, 0.5143], ["Al", 0.6664, 0.8532, 0.5565], ["Al", 0.6838, 0.1307, 0.6109], ["Si", 0.1059, 0.546, 0.5009], ["O", 0.2381, 0.0164, 0.6239], ["Al", 0.2472, 0.3624, 0.7887], ["O", 0.5267, 0.616, 0.8541], ["Al", 0.0899, 0.1739, 0.4583], ["O", 0.1669, 0.3881, 0.7318], ["O", 0.6803, 0.6504, 0.686], ["O", 0.4423, 0.4366, 0.7756], ["Al", 0.6006, 0.5194, 0.8168], ["O", 0.7818, 0.32, 0.8402], ["Si", 0.0285, 0.8815, 0.49], ["O", 0.0613, 0.192, 0.6525], ["Al", 0.4287, 0.2625, 0.7781], ["Al", 0.3883, 0.9444, 0.7795], ["O", 0.1777, 0.6925, 0.4659], ["O", 0.4986, 0.7562, 0.5805], ["O", 0.6359, 0.6916, 0.3833], ["Al", 0.8108, 0.5393, 0.4698], ["O", 0.7732, 0.0693, 0.8066], ["O", 0.9025, 0.7344, 0.459], ["O", 0.7107, 0.8799, 0.867], ["Al", 0.8471, 0.3298, 0.6919], ["Al", 0.321, 0.7253, 0.6843], ["O", 0.4287, 0.2122, 0.4148], ["O", 0.2081, 0.8951, 0.7945], ["O", 0.3319, 0.9345, 0.5363], ["O", 0.9305, 0.4683, 0.4759], ["O", 0.579, 0.0793, 0.8841], ["Al", 0.8994, 0.5175, 0.3344], ["O", 0.038, 0.8683, 0.3493], ["O", 0.0671, 0.327, 0.8201], ["O", 0.7388, 0.4076, 0.6891], ["Al", 0.0552, 0.0444, 0.3485], ["Al", 0.4449, 0.3381, 0.4681], ["Al", 0.6102, 0.5447, 0.5578], ["O", 0.6678, 0.5257, 0.234], ["O", 0.8036, 0.5935, 0.3668], ["O", 0.2436, 0.7868, 0.3774], ["Al", 0.6063, 0.395, 0.2789], ["O", 0.6276, 0.9213, 0.4013], ["O", 0.7871, 0.1599, 0.672], ["Al", 0.8499, 0.4717, 0.7994], ["O", 0.4814, 0.1269, 0.7932], ["O", 0.7667, 0.9233, 0.7094], ["O", 0.5127, 0.2117, 0.2604], ["O", 0.2571, 0.5554, 0.527], ["O", 0.3798, 0.6533, 0.419], ["Al", 0.1342, 0.0122, 0.7796], ["O", 0.9643, 0.7152, 0.7297], ["O", 0.6554, 0.7453, 0.779], ["Al", 0.7877, 0.9897, 0.4376], ["O", 0.2537, 0.1386, 0.3187], ["O", 0.5635, 0.3957, 0.6027], ["O", 0.1937, 0.6547, 0.735], ["Si", 0.4663, 0.069, 0.514], ["O", 0.7403, 0.499, 0.5336], ["Al", 0.1239, 0.4968, 0.7781], ["Al", 0.1122, 0.0555, 0.6546], ["O", 0.0393, 0.8273, 0.5524], ["O", 0.483, 0.5006, 0.5101], ["Al", 0.8571, 0.0418, 0.6542], ["O", 0.268, 0.7686, 0.6214], ["O", 0.0077, 0.0144, 0.4958], ["O", 0.5413, 0.345, 0.8425], ["O", 0.9647, 0.9402, 0.8027], ["Al", 0.2742, 0.8671, 0.4421], ["O", 0.4365, 0.2356, 0.7076], ["Al", 0.1363, 0.3871, 0.6657], ["O", 0.7804, 0.3269, 0.5953], ["Al", 0.6211, 0.9732, 0.8509], ["Si", 0.5299, 0.7589, 0.3846], ["O", 0.7352, 0.2587, 0.4155], ["O", 0.1538, 0.1817, 0.3945], ["O", 0.5104, 0.3974, 0.3324], ["O", 0.4069, 0.43, 0.413], ["O", 0.6127, 0.1251, 0.5452], ["O", 0.7831, 0.6322, 0.8633], ["O", 0.6152, 0.0218, 0.2686], ["O", 0.3752, 0.9174, 0.7109], ["O", 0.7339, 0.5225, 0.7742], ["O", 0.5273, 0.0795, 0.3475], ["Al", 0.5952, 0.5141, 0.3858], ["O", 0.2519, 0.2957, 0.4871], ["Al", 0.9303, 0.5001, 0.6056], ["Al", 0.8923, 0.7742, 0.5996], ["O", 0.4782, 0.7245, 0.7173], ["O", 0.2784, 0.5505, 0.6439], ["Al", 0.5941, 0.2191, 0.8491], ["O", 0.9617, 0.068, 0.2981], ["O", 0.0305, 0.5849, 0.8113], ["O", 0.891, 0.6302, 0.6314], ["O", 0.0078, 0.478, 0.3768], ["O", 0.2924, 0.5481, 0.8078], ["Al", 0.4526, 0.914, 0.3141], ["O", 0.4731, 0.8558, 0.8105], ["Al", 0.1438, 0.8036, 0.3226], ["Al", 0.636, 0.182, 0.2956], ["O", 0.7147, 0.9042, 0.4948], ["O", 0.7433, 0.0045, 0.5996], ["Al", 0.3603, 0.0559, 0.6788], ["Al", 0.5705, 0.3135, 0.6603], ["Al", 0.888, 0.2508, 0.8113], ["Si", 0.6446, 0.7588, 0.7137], ["O", 0.0283, 0.6445, 0.2961], ["Al", 0.8705, 0.7745, 0.3867], ["Al", 0.6415, 0.3195, 0.5559], ["O", 0.1359, 0.4521, 0.4507], ["Al", 0.322, 0.6516, 0.5854], ["Al", 0.1915, 0.6061, 0.404], ["O", 0.7278, 0.7258, 0.5722], ["Al", 0.3258, 0.4849, 0.4727], ["O", 0.1764, 0.0303, 0.7131], ["Al", 0.3372, 0.2654, 0.3704], ["H", 0.013, 0.0977, 0.2659], ["H", 0.2528, 0.0524, 0.1807], ["H", 0.6859, 0.9943, 0.2729], ["H", 0.7672, 0.5854, 0.2291], ["H", 0.4505, 0.5599, 0.8777], ["H", 0.8558, 0.7207, 0.8484], ["H", 0.7801, 0.6469, 0.9006], ["H", 0.6519, 0.7794, 0.8753]]}, "structure_after_r2scan": {"lattice_angstrom": [[10.97, 0.0, 0.0], [-5.485, 9.5, 0.0], [0.0, 0.0, 25.722]], "sites_fractional": [["W", 0.0941, 0.5917, 0.0421], ["S", 0.7611, 0.2593, 0.9815], ["S", 0.7602, 0.258, 0.1033], ["W", 0.2608, 0.9252, 0.0419], ["S", 0.9271, 0.5907, 0.981], ["S", 0.9275, 0.5921, 0.1032], ["W", 0.0939, 0.0919, 0.0419], ["S", 0.76, 0.7572, 0.981], ["S", 0.7606, 0.7582, 0.1028], ["W", 0.2601, 0.4244, 0.042], ["S", 0.9274, 0.0925, 0.9808], ["S", 0.9271, 0.0913, 0.103], ["W", 0.4272, 0.7582, 0.042], ["S", 0.0937, 0.425, 0.981], ["S", 0.094, 0.4252, 0.1032], ["W", 0.4269, 0.2582, 0.0422], ["S", 0.094, 0.9251, 0.9808], ["S", 0.0933, 0.9246, 0.1025], ["W", 0.5935, 0.5908, 0.0422], ["S", 0.2607, 0.2583, 0.9809], ["S", 0.2601, 0.2581, 0.1031], ["W", 0.7606, 0.9252, 0.0417], ["S", 0.4266, 0.5908, 0.9812], ["S", 0.427, 0.5913, 0.1031], ["W", 0.5937, 0.0918, 0.0418], ["S", 0.2607, 0.7583, 0.9809], ["S", 0.2608, 0.7586, 0.103], ["W", 0.7605, 0.4251, 0.0425], ["S", 0.427, 0.0921, 0.9811], ["S", 0.4274, 0.0916, 0.1031], ["W", 0.9273, 0.7578, 0.0418], ["S", 0.594, 0.4246, 0.9811], ["S", 0.5933, 0.4246, 0.1035], ["W", 0.9274, 0.2586, 0.0422], ["S", 0.5934, 0.9248, 0.981], ["S", 0.5942, 0.9251, 0.1029], ["Al", 0.5729, 0.1721, 0.4081], ["Al", 0.8188, 0.9455, 0.7921], ["Al", 0.8232, 0.6163, 0.7019], ["O", 0.1852, 0.9481, 0.4573], ["O", 0.3202, 0.9321, 0.2868], ["Al", 0.117, 0.7491, 0.7657], ["O", 0.4743, 0.0246, 0.4542], ["O", 0.2641, 0.2158, 0.7981], ["O", 0.0158, 0.4486, 0.6561], ["Al", 0.3382, 0.1013, 0.2666], ["Al", 0.2267, 0.8872, 0.586], ["O", 0.0751, 0.5862, 0.5591], ["O", 0.9435, 0.1948, 0.4447], ["O", 0.2439, 0.0764, 0.2103], ["Al", 0.4776, 0.7058, 0.7961], ["Al", 0.9337, 0.3507, 0.4278], ["O", 0.5495, 0.1581, 0.6422], ["O", 0.9084, 0.958, 0.3964], ["O", 0.4834, 0.7842, 0.328], ["O", 0.6576, 0.4696, 0.4426], ["O", 0.7657, 0.3806, 0.3017], ["O", 0.9245, 0.3915, 0.7577], ["O", 0.956, 0.9459, 0.6363], ["O", 0.5008, 0.2438, 0.5141], ["Al", 0.6818, 0.8691, 0.5577], ["Al", 0.6991, 0.1462, 0.6129], ["Si", 0.1223, 0.5596, 0.5013], ["O", 0.2543, 0.0341, 0.6243], ["Al", 0.2636, 0.384, 0.79], ["O", 0.5438, 0.6389, 0.8559], ["Al", 0.1063, 0.1877, 0.4581], ["O", 0.1818, 0.4068, 0.733], ["O", 0.6988, 0.6707, 0.6851], ["O", 0.4592, 0.4602, 0.7761], ["Al", 0.62, 0.5468, 0.8161], ["O", 0.8012, 0.346, 0.841], ["Si", 0.0449, 0.8957, 0.4903], ["O", 0.0751, 0.2073, 0.6545], ["Al", 0.4476, 0.2872, 0.7788], ["Al", 0.4069, 0.9669, 0.7802], ["O", 0.1951, 0.7066, 0.4667], ["O", 0.5126, 0.7707, 0.5801], ["O", 0.6515, 0.706, 0.3834], ["Al", 0.8268, 0.5534, 0.47], ["O", 0.7902, 0.0949, 0.8038], ["O", 0.9186, 0.7486, 0.4593], ["O", 0.7341, 0.9063, 0.863], ["Al", 0.8642, 0.348, 0.6936], ["Al", 0.3377, 0.7449, 0.6848], ["O", 0.4454, 0.2257, 0.4144], ["O", 0.2263, 0.9173, 0.7951], ["O", 0.3478, 0.9506, 0.5368], ["O", 0.9469, 0.4831, 0.4762], ["O", 0.6007, 0.1038, 0.8834], ["Al", 0.9145, 0.532, 0.3339], ["O", 0.0552, 0.8827, 0.3497], ["O", 0.0841, 0.3493, 0.8217], ["O", 0.7562, 0.4258, 0.6894], ["Al", 0.0723, 0.0579, 0.3485], ["Al", 0.4619, 0.3524, 0.4678], ["Al", 0.6274, 0.5602, 0.5576], ["O", 0.6762, 0.5386, 0.2318], ["O", 0.8196, 0.6087, 0.3664], ["O", 0.2575, 0.7989, 0.3781], ["Al", 0.6194, 0.411, 0.2779], ["O", 0.6422, 0.9344, 0.4031], ["O", 0.8033, 0.1771, 0.6743], ["Al", 0.8696, 0.4978, 0.8002], ["O", 0.4987, 0.1496, 0.7938], ["O", 0.7855, 0.9406, 0.7142], ["O", 0.5241, 0.2272, 0.2595], ["O", 0.2734, 0.5684, 0.5272], ["O", 0.3947, 0.6659, 0.4184], ["Al", 0.1529, 0.0347, 0.7799], ["O", 0.9826, 0.733, 0.7294], ["O", 0.6676, 0.7568, 0.7791], ["Al", 0.8041, 0.0043, 0.4382], ["O", 0.2705, 0.1536, 0.3176], ["O", 0.58, 0.4119, 0.6029], ["O", 0.2112, 0.6749, 0.7356], ["Si", 0.4835, 0.0833, 0.5142], ["O", 0.757, 0.5139, 0.5338], ["Al", 0.14, 0.5179, 0.779], ["Al", 0.1279, 0.0723, 0.6551], ["O", 0.0554, 0.8427, 0.5529], ["O", 0.4993, 0.5147, 0.5102], ["Al", 0.8739, 0.0596, 0.6567], ["O", 0.2835, 0.7847, 0.6219], ["O", 0.0252, 0.0292, 0.4959], ["O", 0.5614, 0.3706, 0.842], ["O", 0.9805, 0.9622, 0.7997], ["Al", 0.2904, 0.8804, 0.4425], ["O", 0.4546, 0.2575, 0.7084], ["Al", 0.1523, 0.404, 0.6669], ["O", 0.797, 0.3417, 0.5958], ["Al", 0.6426, 0.9981, 0.8496], ["Si", 0.5453, 0.7732, 0.3848], ["O", 0.7515, 0.2731, 0.416], ["O", 0.1711, 0.1946, 0.3945], ["O", 0.5259, 0.4131, 0.3322], ["O", 0.4229, 0.4433, 0.4133], ["O", 0.628, 0.1383, 0.5467], ["O", 0.804, 0.6652, 0.8603], ["O", 0.6271, 0.0382, 0.2659], ["O", 0.3917, 0.938, 0.7117], ["O", 0.7514, 0.5441, 0.7735], ["O", 0.5458, 0.0952, 0.3464], ["Al", 0.6114, 0.5288, 0.3858], ["O", 0.2678, 0.3088, 0.4874], ["Al", 0.9466, 0.5152, 0.6062], ["Al", 0.9083, 0.7904, 0.6001], ["O", 0.4952, 0.7456, 0.7165], ["O", 0.2941, 0.5666, 0.6446], ["Al", 0.6136, 0.244, 0.8489], ["O", 0.9798, 0.0822, 0.298], ["O", 0.0498, 0.6091, 0.8124], ["O", 0.9074, 0.6462, 0.6315], ["O", 0.0225, 0.4927, 0.3769], ["O", 0.3088, 0.5695, 0.8085], ["Al", 0.4715, 0.9298, 0.3128], ["O", 0.492, 0.8779, 0.8106], ["Al", 0.1602, 0.8166, 0.3234], ["Al", 0.6495, 0.1984, 0.2937], ["O", 0.7353, 0.9257, 0.4968], ["O", 0.7548, 0.0159, 0.6033], ["Al", 0.3756, 0.0761, 0.68], ["Al", 0.5874, 0.3321, 0.661], ["Al", 0.9056, 0.275, 0.8125], ["Si", 0.658, 0.7735, 0.7142], ["O", 0.0439, 0.6593, 0.2958], ["Al", 0.8868, 0.7893, 0.3866], ["Al", 0.6581, 0.3342, 0.5566], ["O", 0.1511, 0.4658, 0.4508], ["Al", 0.3362, 0.6652, 0.5859], ["Al", 0.2061, 0.6191, 0.4041], ["O", 0.7439, 0.7414, 0.5723], ["Al", 0.3418, 0.4981, 0.4727], ["O", 0.1966, 0.0518, 0.7135], ["Al", 0.3542, 0.2791, 0.3698], ["H", 0.0333, 0.1174, 0.2666], ["H", 0.198, 0.9863, 0.1935], ["H", 0.6979, 0.0103, 0.265], ["H", 0.7742, 0.6049, 0.2272], ["H", 0.4691, 0.5833, 0.8802], ["H", 0.8737, 0.7522, 0.8432], ["H", 0.7998, 0.6903, 0.8964], ["H", 0.6786, 0.8081, 0.8737]]}, "definitions": "The barrier for holes is the channel's valence edge less the insulator's, and that for electrons is the insulator's conduction edge less the channel's. By our own rule, the glass's valence edge passes over one filled level for every 20 anions, which in oxides usually puts it 0.2 to 0.7 eV under the highest, and with nitrogen can put it further. Its conduction edge passes over up to as many empty levels that are spread over fewer than ten atoms.", "run_times": ["r²SCAN and HSE06 on the channel in our DFT code, 2 runs (3 to 12 atoms): 22 to 28 s each on 16 vCPUs (AMD EPYC, Intel Xeon).", "melt, quench and vibrations of the glass with PET-MAD, 6 runs (125 atoms): 2,697 to 4,099 s each on 4 vCPUs (AMD EPYC).", "r²SCAN relaxation of the glass in our DFT code, 6 runs (125 atoms): 99 to 333 s each on 16 vCPUs (AMD EPYC, Intel Xeon).", "levels of the glass in our DFT code, once with HSE06 and twice with dielectric-dependent PBE0, 6 runs (125 atoms): 133 to 356 s each on 16 vCPUs (AMD EPYC, Intel Xeon).", "melt and quench of the film with PET-MAD, 16 runs (147 atoms): 881 to 2,013 s each on 4 vCPUs (Intel Xeon).", "relaxation of the sheet on the film with PET-MAD and D3, 16 runs (183 atoms): 630 to 2,398 s each on 4 vCPUs (AMD EPYC).", "r²SCAN+rVV10 relaxation of the stack in our DFT code, 16 runs (183 atoms): 53 to 1,229 s each on 16 vCPUs (AMD EPYC, Intel Xeon)."]}